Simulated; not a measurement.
{"property": "segregation of a dopant, solute or vacancy to a planar fault", "host": "Ti", "host_structure": "hcp", "fault": "I2 stacking fault on (0 0 0 1)", "guest": "Mg on a site of Ti", "series": ["Guests on sites of Ti at the I2 stacking fault on (0 0 0 1) in hcp Ti"], "definition": "A segregation energy is that of the cell with the guest at a site, less that with it at the reference, 10.5 Å from the fault's middle. A negative one means that the fault binds the guest.", "method": "r²SCAN, with plane waves and PAW, in a fixed periodic cell of 120 sites, in which the faults lie 23 Å apart and the guest 10.2 Å from its images. The learned potential PET-MAD, which knows no charge, relaxed 15 starts, with the guest or its neighbours pushed off each site. r²SCAN relaxed every atom, from each ideal site, keeping each start's symmetry. The plane waves faded out smoothly about a cutoff of 360 eV, with Gaussian smearing of 0.2 eV, and energies are taken to zero width. It was relaxed on 3×3×1 k-points, and its energy is on 6×6×2. The DFT code's search for lower electronic states ran on each final structure, on the coarser mesh, and included magnetic ones. PBEsol and RPBE repeated the main sites as single points on r²SCAN's structures, at 330 and 330 eV. The structures were scaled by 0.989 for PBEsol and 1.011 for RPBE, which brings the pure host to that functional's own volume. There is no spin–orbit coupling, and no vibration or temperature. Neighbours are listed out to 3.51 Å, or to 1.22 times the nearest one's distance if that is more.", "known_errors": "No segregation energy has been checked directly. The changes that they imply in an intrinsic fault's energy missed their check against four measured alloys of Cu and Ag, with 5 to 10% of solute: all fell, as measured, but the median error was 75% (8 mJ/m²), and the three of Cu fell too far. Wider or longer cells, or denser k-meshes, moved the energies of ten substitutional solutes in nonmagnetic elemental metals by 0.005 eV (5%) on average, and at most by 0.02. Larger cells weren't tried in compounds. A search with three times the starts and no symmetry changed one of 13 cases drawn at random, none of them an interstitial, by over 0.01 eV. That was Ni in TiN, by 0.06, which can leave its site in several directions. A metal's expansion is an estimate, corrected by the finer mesh's stress and a guessed stiffness, and can differ by 0.05 Å from its relaxed structure's.", "doubts": ["Some of these results are doubtful; see the notes after them."], "segregation_energy_on_the_site_nearest_the_fault's_middle_eV": {"r2SCAN": -0.208, "PBEsol": -0.169, "RPBE": -0.183}, "agreement": "The methods agree on the sign. They span 0.039, or 21% of their mean size.", "sites": [{"height_ang": -1.17, "segregation_energy_eV": {"r2SCAN": -0.208, "PBEsol": -0.169, "RPBE": -0.183}, "r2SCAN": {"without_the_guest": {"stacking": "cubic", "neighbours_ang": "3 Ti at 2.888, 3 Ti at 2.895, 6 Ti at 2.936"}, "neighbours_ang": "3 Ti at 2.963, 3 Ti at 2.968, 6 Ti at 2.993", "move_off_the_site_ang": 0.02, "moment_muB": -0.0, "segregation_on_the_coarser_mesh_eV": -0.187}}, {"height_ang": -3.51, "segregation_energy_eV": {"r2SCAN": -0.125, "PBEsol": -0.115, "RPBE": -0.109}, "r2SCAN": {"without_the_guest": {"stacking": "hexagonal", "neighbours_ang": "3 Ti at 2.883, 3 Ti at 2.888, 6 Ti at 2.936"}, "neighbours_ang": "3 Ti at 2.928, 3 Ti at 2.936, 6 Ti at 2.970", "move_off_the_site_ang": 0.01, "segregation_on_the_coarser_mesh_eV": -0.113}}, {"height_ang": -5.84, "segregation_energy_eV": {"r2SCAN": -0.005}, "r2SCAN": {"without_the_guest": {"stacking": "hexagonal", "neighbours_ang": "3 Ti at 2.868, 3 Ti at 2.883, 6 Ti at 2.936"}, "neighbours_ang": "5 Ti at 2.920, 1 Ti at 2.923, 6 Ti at 2.960", "move_off_the_site_ang": 0.01, "segregation_on_the_coarser_mesh_eV": -0.01}}, {"height_ang": -8.16, "segregation_energy_eV": {"r2SCAN": 0.016}, "r2SCAN": {"without_the_guest": {"stacking": "hexagonal", "neighbours_ang": "3 Ti at 2.868, 3 Ti at 2.876, 6 Ti at 2.936"}, "neighbours_ang": "6 Ti at 2.914, 6 Ti at 2.958", "move_off_the_site_ang": 0.01, "segregation_on_the_coarser_mesh_eV": 0.014}}, {"height_ang": -10.48, "role": "the reference", "stands_at_eV": 0.0, "r2SCAN": {"without_the_guest": {"stacking": "hexagonal", "neighbours_ang": "3 Ti at 2.871, 3 Ti at 2.876, 6 Ti at 2.936"}, "neighbours_ang": "6 Ti at 2.916, 6 Ti at 2.957", "move_off_the_site_ang": 0.01}}], "change_in_the_fault's_energy_for_each_percent_of_those_sites_mJ_per_m2": {"about": "It's an estimate for dilute guests spread at random, with no segregation. One part sums the energies on the 6 atomic planes of Ti nearest the fault, and is uncertain by about 2.1, from the reference alone. The other is from the fault's own stress, as each per cent changes the lattice by +0.053%, taken as alike along all axes.", "r2SCAN": -14.0, "its_parts": {"from_the_sites": -14.5, "from_the_lattice": 0.4}}, "relaxation_volume_at_the_reference_from_the_cell's_pressure_r2SCAN_ang3": 2.7, "clean_fault_r2SCAN": {"energy_mJ_per_m2": 343, "expansion_along_the_normal_ang": 0.08, "volume_for_each_site_ang3": 17.38}, "perfect_crystal_r2SCAN": {"space_group": "P6_3/mmc (194)", "unstrained_cell_to_which_the_indices_refer": {"a_ang": 2.936, "b_ang": 2.936, "c_ang": 4.639, "alpha": 90.0, "beta": 90.0, "gamma": 120.0}, "bulk_modulus_at_fixed_shape_and_sites_GPa": 117}, "structures_r2SCAN": {"about": "The atoms are those nearest the guest, in Å from it, with z along the fault's normal.", "cell_ang": [[8.808, -5.085, 0.0], [0.0, 10.17, 0.0], [-1.468, -0.848, 23.278]], "at_a_height_of_-1.17_ang": ["Mg 0.000 0.000 0.000", "Ti -1.483 -0.856 -2.417", "Ti 1.483 -0.856 -2.419", "Ti 0.000 1.712 -2.419", "Ti 1.510 0.872 2.402", "Ti 0.002 -1.739 2.405", "Ti -1.505 0.871 2.405", "Ti 1.503 2.588 -0.024", "Ti 2.992 0.007 -0.024", "Ti -1.490 -2.596 -0.025", "Ti 1.490 -2.596 -0.025", "Ti -2.993 0.008 -0.025", "Ti -1.503 2.588 -0.025", "Ti -2.952 -1.705 2.348", "Ti 2.956 -1.704 2.348", "Ti 0.002 3.412 2.348", "Ti 2.949 1.702 -2.387", "Ti 0.000 -3.404 -2.387", "Ti -2.948 1.702 -2.387", "Ti 0.000 0.000 -4.649", "Ti -1.469 -0.848 4.662", "Ti 1.472 -0.846 4.662", "Ti 0.003 1.698 4.662", "Ti -1.462 -4.225 2.325", "Ti -4.390 0.846 2.325", "Ti 1.466 -4.226 2.324", "Ti -2.927 3.383 2.324", "Ti 2.932 -3.391 -2.360", "Ti 4.402 -0.844 -2.361", "Ti -1.471 4.234 -2.360"], "at_the_reference": ["Mg 0.000 0.000 0.000", "Ti -1.498 -0.865 -2.346", "Ti 1.498 -0.865 -2.346", "Ti 0.000 1.730 -2.346", "Ti 1.501 -0.867 2.345", "Ti 0.000 1.733 2.345", "Ti -1.501 -0.867 2.345", "Ti 1.501 2.547 -0.006", "Ti 2.957 0.026 -0.006", "Ti -1.456 -2.574 -0.006", "Ti 1.456 -2.574 -0.006", "Ti -2.957 0.026 -0.006", "Ti -1.502 2.548 -0.006", "Ti 2.940 1.698 2.339", "Ti 0.000 -3.395 2.340", "Ti -2.940 1.698 2.340", "Ti 2.941 1.698 -2.344", "Ti 0.000 -3.397 -2.344", "Ti -2.942 1.698 -2.344", "Ti -0.001 0.000 4.572", "Ti 0.001 0.000 -4.585", "Ti -4.402 -0.834 2.328", "Ti -2.923 -3.395 2.328", "Ti 2.923 -3.395 2.328", "Ti -1.479 4.229 2.328", "Ti 2.924 -3.395 -2.332", "Ti 4.401 -0.835 -2.332", "Ti -1.478 4.229 -2.332", "Ti 1.477 4.229 -2.332", "Ti -4.387 -2.533 -0.005"]}, "notes_on_the_results": {"doubts": ["r²SCAN gave the host's atoms moments of up to 0.34 μB, though it isn't a magnet. It tends to overstate metals' magnetism."]}, "run_times": ["r²SCAN relaxation of the perfect crystal, in the DFT code (2 atoms): 17 s on 8 vCPUs (AMD EPYC).", "r²SCAN relaxation of a fault, with single points of it and of the perfect crystal, in the DFT code (10 atoms): 127 s on 16 vCPUs (AMD EPYC).", "a search of a guest's sites and forms on the learned potential PET-MAD (120 atoms): 25 s on 16 vCPUs (AMD EPYC).", "r²SCAN runs of the wide cell without a guest, in the DFT code, 2 runs (120 atoms): 109 to 194 s each on 16 vCPUs (AMD EPYC).", "r²SCAN relaxation and single point of a guest at one site, in the DFT code, 5 runs (120 atoms): 710 to 3,008 s each on 32 vCPUs (AMD EPYC).", "PBEsol search for the perfect crystal's volume, in the DFT code (2 atoms): 5 s on 8 vCPUs (AMD EPYC).", "PBEsol single points on r²SCAN's structures, in the DFT code, 3 runs (120 atoms): 316 to 949 s each on 16 vCPUs (AMD EPYC).", "RPBE search for the perfect crystal's volume, in the DFT code (2 atoms): 7 s on 8 vCPUs (AMD EPYC).", "RPBE single points on r²SCAN's structures, in the DFT code, 3 runs (120 atoms): 587 to 1,359 s each on 16 vCPUs (AMD EPYC, Intel Xeon)."]}